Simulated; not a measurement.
{"formula": "Sc2RuZn3", "space_group": "R-3m", "property": "plasma frequency and Fermi velocity", "method": {"name": "r²SCAN", "program": "The DFT code and BoltzTraP2 26.3.1", "known_error": "In our tests on 28 metals, its plasma frequencies missed the measured ones by 13% in the median and were mostly too high, most of all in the magnets Fe and FeSn, at 1.7 and 2.6 times the measured."}, "notes": ["BoltzTraP2 interpolated the bands from 580 irreducible k-points. The sums over the Fermi surface are at 300 K, without spin–orbit coupling. The plasma frequency is Drude's, unscreened. All electrons are taken to have one mean free path λ, which isn't calculated. Correlations that make electrons heavier are left out."], "values": {"plasma_frequency_eV": 4.58, "rms_fermi_velocity_1e5_m_per_s": 4.83, "resistivity_times_mean_free_path_1e-16_ohm_m2": 11.7, "lowest_plasma_frequency_eV": 3.92, "highest_plasma_frequency_eV": 4.87, "resistivity_times_mean_free_path_along_best_axis_1e-16_ohm_m2": 10.3, "resistivity_times_mean_free_path_along_worst_axis_1e-16_ohm_m2": 16.0}, "structure": {"cell": {"a": 5.074, "c": 13.049}, "sites": [["Sc", "6c", 0, 0, 0.3729], ["Ru", "3a", 0, 0, 0], ["Zn", "9d", 0.5, 0, 0.5]], "relaxed_in": "r²SCAN", "starting_structure": "a calculated one from the Alexandria database"}, "ground_state": {"method": "r²SCAN", "program": "dft", "energy_above_hull_meV_per_atom": 6, "magnetic_order": "none"}, "notes_on_the_results": {"notes": ["The plasma frequency is 4.87 eV in the ab plane and 3.92 along c, with a root mean square of 4.58. On their own k-mesh, these sums have 0.56 states per eV and atom at the Fermi level.", "The resistivity times λ is 10.3 × 10⁻¹⁶ Ω m² in the ab plane and 16.0 along c, with a harmonic mean of 11.7."]}, "run_times": {"this_property": ["r²SCAN single point with band energies, 4 runs (6 atoms, 448 k-points): from 11 s (bands at 85 k-points) to 25 s (bands at 320 k-points) on 4 vCPUs (AMD EPYC), summing to 75 s.", "r²SCAN single point with band energies (6 atoms, 448 k-points, bands at 580 k-points): 8 s on 16 vCPUs (AMD EPYC).", "BoltzTraP2, band interpolation and Boltzmann transport, 3 runs (6 atoms, 4 bands): from 5 s (85 irreducible k-points) to 6 s (580 irreducible k-points) on 4 vCPUs (AMD EPYC), summing to 16 s.", "Together these used 8.2 vCPU-minutes."]}}